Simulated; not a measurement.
{"formula": "ScP", "space_group": "Fm-3m", "property": "Seebeck coefficient against doping and temperature", "of": {"carriers": "electrons"}, "method": {"name": "Boltzmann equation at a constant relaxation time, on r²SCAN's bands with spin–orbit coupling", "program": "The DFT code and BoltzTraP2 26.3.1", "known_error": "In our tests on six undoped semimetals at 300 K, it had the wrong sign in four, and missed the measured coefficients by 9 to 177 μV/K. In later tests with the DFT code on ScAs and WSi₂, whose bands overlap by over 1 eV, it had the right signs, and missed their small coefficients by up to 7 μV/K. Our only test on a doped crystal whose bands overlap by over 0.1 eV in r²SCAN was Cu₃SbSe₄, which is really a semiconductor, and there it missed measured coefficients by up to 340 μV/K."}, "notes": ["Each mass is that of one parabolic band with as many electrons and the same conductivity or Seebeck coefficient. Those are of the electrons alone, and count the undoped crystal's own among them.", "While one sign of carrier conducts, the coefficient depends on how the relaxation time changes with energy, and not on its length. The second set of values has scattering in proportion to the density of states, which in doped crystals missed measurements by more, nearly always falling short, and sometimes had the wrong sign. Among undoped semimetals it had the measured sign in CoSi, NbP, NbAs, TaAs and ScAs, but on r²SCAN's bands not in Fe₂VAl.", "Doping only moves the Fermi level in the static crystal's bands, which is crude at 10²¹ per cm³. Phonon drag and polarons are left out, and whether the crystal can be so doped or so heated isn't calculated."], "caution": "Some of these results are doubtful; see the notes after them.", "structure": {"cell": {"a": 5.318}, "sites": [["Sc", "4a", 0, 0, 0], ["P", "4b", 0.5, 0.5, 0.5]], "relaxed_in": "r²SCAN", "starting_structure": "a measured one from the Crystallography Open Database"}, "values": {"net_doping_per_cm3": [1e+18, 1e+19, 1e+20, 1e+21], "seebeck_coefficient_microvolt_per_K": {"300 K": [-4, -4, -4, -7], "600 K": [-8, -8, -9, -13], "900 K": [-11, -12, -12, -19]}, "seebeck_coefficient_with_scattering_by_density_of_states_microvolt_per_K": {"300 K": [-2, -2, -2, -2], "600 K": [-4, -4, -4, -4], "900 K": [-6, -6, -6, -5]}, "conductivity_over_relaxation_time_1e18_per_ohm_m_s": {"300 K": [150, 150, 150, 170], "600 K": [150, 150, 150, 170], "900 K": [150, 150, 150, 170]}, "undoped_seebeck_coefficient_microvolt_per_K": {"300 K": -4, "600 K": -8, "900 K": -11}, "undoped_seebeck_coefficient_with_scattering_by_density_of_states_microvolt_per_K": {"300 K": -2, "600 K": -4, "900 K": -6}, "undoped_conductivity_over_relaxation_time_1e18_per_ohm_m_s": {"300 K": 150, "600 K": 150, "900 K": 150}, "undoped_carriers_of_each_sign_per_cm3": {"300 K": 7.1e+20, "600 K": 7.3e+20, "900 K": 7.7e+20}, "fermi_level_above_the_conduction_band_bottom_eV": {"300 K": [0.46, 0.46, 0.48, 0.64], "600 K": [0.46, 0.46, 0.48, 0.63], "900 K": [0.46, 0.46, 0.47, 0.63]}, "conductivity_mass_in_electron_masses": {"300 K": [0.25, 0.25, 0.26, 0.3], "600 K": [0.26, 0.26, 0.26, 0.31], "900 K": [0.27, 0.27, 0.27, 0.31]}, "seebeck_mass_in_electron_masses": {"300 K": [0.59, 0.59, 0.6, 0.67], "600 K": [0.6, 0.6, 0.61, 0.67], "900 K": [0.62, 0.62, 0.62, 0.68]}, "highest_power_factor_over_relaxation_time_1e10_W_per_m_K2_s": {"300 K": 0.73, "600 K": 2.9, "900 K": 6.2}, "doping_at_that_power_factor_per_cm3": {"300 K": 1e+21, "600 K": 1e+21, "900 K": 1e+21}, "seebeck_coefficient_at_that_power_factor_microvolt_per_K": {"300 K": -7, "600 K": -13, "900 K": -19}, "overlap_of_these_bands_eV": 1.19}, "ground_state": {"method": "r²SCAN", "program": "dft", "energy_above_hull_meV_per_atom": 0, "magnetic_order": "none"}, "notes_on_the_results": {"notes": ["The undoped crystal's own electrons and holes change the coefficient by 10 μV/K or more up to 10²¹ per cm³ at 300 K, up to 10²¹ at 600 K and up to 10²¹ at 900 K, and the second set's often at heavier doping and lower temperature too. Those values hang on the overlap, and on giving electrons and holes the same relaxation time. r²SCAN can close a real gap. HSE06 gives these bands no gap.", "The bands have an overlap of 1.19 eV, against an overlap of 1.16 eV without spin–orbit coupling. A narrow gap or an overlap can change much with the method, and these results with it.", "Within 0.3 eV of their bottom, the conduction bands have minima at X (3 valleys). Valleys with a barrier of under 15 meV between them count as one.", "BoltzTraP2 interpolated the bands from 618 k-points that symmetry leaves distinct, and misses further points in and around the overlap by about 1 meV.", "If the real crystal has a gap, even HSE06 may leave it too narrow or closed, since the structure was relaxed without one, which can move the bonds that set it.", "The undoped values hang on the overlap, and the coefficient above all on the assumption that electrons and holes have the same relaxation time.", "The highest power factor is sought among the dopings of 10¹⁷ to 10²¹ per cm³ that give the coefficient the carriers' own sign, and leave the Fermi level within 0.5 eV of the overlap. At 300, 600 and 900 K it is still rising at one of those limits. At 300, 600 and 900 K its coefficient is under 100 μV/K in size, so the carriers' own conduction of heat would leave a poor thermoelectric."]}, "run_times": {"this_property": ["r²SCAN+SOC single point with band energies, 4 runs (2 atoms, 11×11×11 k-mesh): from 6 s (bands at 45 k-points) to 11 s (bands at 245 k-points) on 4 vCPUs (AMD EPYC), summing to 34 s.", "BoltzTraP2, band interpolation and Boltzmann transport (2 atoms, 8 bands, 618 irreducible k-points): 52 s on 4 vCPUs (AMD EPYC).", "BoltzTraP2, band interpolation and search for valleys (2 atoms, 8 bands, 618 irreducible k-points): 57 s on 4 vCPUs (AMD EPYC).", "Together these used 9.5 vCPU-minutes."]}}